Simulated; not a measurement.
{"title": "SiCl₂(g) → SiCl₂*, at two bonded surface atoms (bare Si and bare Si) on otherwise H-covered Si(110)", "sort": "addition to dangling bonds", "process": "epitaxy on Si from the vapour, or its doping, pretreatment or contamination", "equation": "SiCl₂(g) → SiCl₂*", "surface": "H-covered Si(110): unreconstructed. Each dangling bond bears H, except at the reacting site. The site is two bonded surface atoms (Si and Si), which are bare. What it costs to uncover a site isn't counted. In the equation, * marks a group on the surface.", "molecules": ["dichlorosilylene"], "series": [{"series": "addition to dangling bonds, as the face changes (reaction: SiCl₂(g) → SiCl₂*; crystal: Si; cover of the other sites: H)", "what_changes": "the face", "here": "(110), at two bonded surface atoms (bare Si and bare Si)"}, {"series": "addition to dangling bonds, as the reaction changes (crystal: Si; face: (110); cover of the other sites: H; at two bonded surface atoms (bare Si and bare Si))", "what_changes": "the reaction", "here": "SiCl₂(g) → SiCl₂*"}, {"series": "addition to dangling bonds, as the crystal changes (reaction: SiCl₂(g) → SiCl₂*; face: (110); cover of the other sites: H; site: two bonded surface atoms)", "what_changes": "the crystal", "here": "Si, at two bonded surface atoms (bare Si and bare Si)"}, {"series": "addition to dangling bonds, as the site's atoms change (reaction: SiCl₂(g) → SiCl₂*; crystal: Si; face: (110); cover of the other sites: H; site: two bonded surface atoms)", "what_changes": "the site's atoms", "here": "at two bonded surface atoms (bare Si and bare Si)"}], "method": {"slab": "The slab has 5 atomic layers, and was built at the bulk's r²SCAN+rVV10 lattice constants. Its lowest layer is held, as is the underside's ending of H. The top's reconstruction and cover were chosen, and weren't tested against others. For this record DFT relaxed all but the 24 held atoms of the slab's 82 (Si₆₀H₂₂), in a periodic cell of 11.53 by 10.87 Å at 90° (1.25 nm²) that is 27.5 Å high.", "dft": "Plane-wave PAW DFT in our DFT code, with a cutoff of 510 eV (around which the plane waves fade out), a 2×2 mesh of k-points shifted from Γ by 0.5 and 0.5 of a step, Gaussian smearing of 0.02 eV and a dipole correction. Each gas is one molecule in a box, at the same cutoff. Structures were converged on r²SCAN+rVV10's own forces, to 0.03 eV/Å unless a doubt says otherwise, by our optimiser, in which a learned potential only chooses the next point. Each energy is then a single point with a search for lower electronic states, magnetic ones included. The values in HSE06-D3(BJ), rev-vdW-DF2 and RPBE are such single points on r²SCAN+rVV10's structures, and not those methods' own minima or saddles. RPBE has no dispersion term, so can put a state that dispersion binds, as it does a large adsorbed molecule, far too high.", "search": "Paths were searched with the potential PET-MAD (PET-MAD-S 1.6, learned from r²SCAN without spin), with D3(BJ) added. From 1 choice of reacting atoms it relaxed 95 poses with the bonds half made, tried to climb from 1 of them to saddles, and drove the bonds from 10 other starts, and found 6 paths, repeats included. One of the lowest paths was then tried in DFT. A lower path, or another reaction altogether, may exist. Any barrier between the gas and the path's start wasn't searched for in DFT.", "clusters": "A value “on a cluster” is the slab's in HSE06-D3(BJ), plus the named method's less HSE06-D3(BJ)'s on H12Cl2Si7, which is cut from each structure around the reacting atoms, with H on its 10 cut bonds. A gas is its own cluster. Those runs are our DFT code's, all-electron and scalar-relativistic, with the functionals in x2c-TZVPPall with added diffuse functions, and with no counterpoise correction. CCSD(T) is on restricted Hartree–Fock orbitals, with a frozen core and frozen natural orbitals, in x2c-TZVPPall, and MP2 adds the step to x2c-QZVPPall with diffuse functions, without extrapolating. Whatever the cluster leaves out, such as most of a molecule's binding by dispersion, stays the hybrid's. As a test of the cut, the change from r²SCAN+rVV10 to HSE06-D3(BJ) in the reaction energy differs by 0.02 eV between cluster and slab, or 1% of that value.", "zero_point_terms": "They are harmonic, from the vibrations of 11 atoms at and around the reacting bonds, with all the others held. Each is for r²SCAN+rVV10's own states, and needn't suit a method whose value is between others."}, "known_errors": ["This sort of step missed our check against measurements. Against the measured activation energy of acetylene's sticking on Si(001), with zero-point terms added and the lowest of our mechanisms, r²SCAN+rVV10 was 0.50 eV too low (311% of its size). On the same structures the error was 0.48 eV (302%) in HSE06-D3(BJ), 0.41 eV (255%) in rev-vdW-DF2, 0.01 eV (6%) in RPBE. An apparent activation energy of sticking is only a rough measure of the saddle's energy from the gas.", "In 94 random steps of this kind, a second search with two to four times the tries found a path more than 0.1 eV lower, or one with no barrier, in 6, where barriers averaged 1.0 eV. Six slower ones hadn't ended, and neither search can find a mechanism that wasn't among its routes.", "On our structures, mostly of non-metals, VASP's single points repeated 133 of r²SCAN+rVV10's barriers to 0.008 eV on average (1% of their mean size), and 159 reaction energies to 0.012 eV (1%). A finer k-mesh moved such values by under 0.01 eV on average (under 1%), and by 0.17 eV at most.", "Energies are electronic ones, extrapolated to no smearing, with no zero-point, thermal or entropy terms and no spin–orbit coupling. They hold for this slab and coverage, and the slab's size wasn't varied for this case."], "reacting_bonds": {"site_and_mechanism": "the Si atom bridges the two sites", "bonds_to_form": ["Si83–Si5", "Si83–Si2"]}, "outcome": "No barrier was found along this path. DFT followed it downhill to the reacted state. It starts 0.22 eV below the reactants apart, with the gas's nearest atom 3.7 Å from one of the surface's.", "values": [{"quantity": "barrier from the path's start to its end", "definition": "No saddle was found, in r²SCAN+rVV10. The other methods didn't test that.", "eV": {"r²SCAN+rVV10": 0.0}}, {"quantity": "reaction energy", "definition": "The energy of the path's end less that of the reactants apart. It's negative where the step releases energy. The product is the minimum in which this path ends, and may not be the lowest.", "eV": {"r²SCAN+rVV10": -2.43, "CCSD(T) on a cluster": -2.22, "HSE06-D3(BJ)": -2.44, "rev-vdW-DF2": -1.97, "RPBE": -1.46, "ωB97M-V on a cluster": -2.06}, "agreement": "The slab's 3 methods with dispersion agree on the sign, and span 0.47 eV, or 19% of r²SCAN+rVV10's value. RPBE, without dispersion, has the same sign as r²SCAN+rVV10.", "zero_point_term_to_add_eV": {"r²SCAN+rVV10": 0.08}}], "states": {"about": "All of these are r²SCAN+rVV10's, unless a key names another method. An atom's number is its place in the cell, and a bonded neighbour is any atom within about 1.3 times the sum of the covalent radii, which at a saddle can be a mere contact. Energies count from the surface before the step, with any arriving gas far away. Stiff vibrations are the harmonic ones above 1300 cm⁻¹, of the atoms around the reacting bonds alone. Bader's charges are left out where their basins were doubtful, and on a slab with covalent bonds between like atoms, where their signs can mislead. Löwdin's are on another scale, and are too positive by the electrons that their orbitals miss, as their mean shows. A slab's gap and edges are those of the whole thin slab at its k-points, surface states and underside included, so they aren't the material's own. Those points omit Γ, so they can overstate even the slab's gap, and serve only to compare states. Where a molecule has no bound empty level, its LUMO is a state of its box. The dipole is the whole cell's, and is positive where its positive end is on top.", "in_order": [{"state": "the surface before the step", "is": "a minimum", "stiff_vibrations_per_cm": [2136, 2160], "bonded_neighbours_Å": {"Si2": "Si5 2.28, Si4 2.37, Si14 2.41", "Si5": "Si2 2.28, Si17 2.32, Si3 2.34"}, "loewdin_charges_e": {"Si2": -0.14, "Si5": 0.22, "mean of all atoms": 0.04}, "gap_eV": {"r²SCAN+rVV10": 1.0, "HSE06-D3(BJ)": 1.41}, "band_edges_from_the_vacuum_eV": {"r²SCAN+rVV10": {"highest_filled": -5.14, "lowest_empty": -4.15}, "HSE06-D3(BJ)": {"highest_filled": -5.35, "lowest_empty": -3.94}}, "dipole_e_Å": -0.07}, {"state": "the arriving gas", "is": "a molecule of SiCl₂", "bonded_neighbours_Å": {"Si83": "Cl84 2.08, Cl85 2.08"}, "loewdin_charges_e": {"Si83": 0.6, "mean of all atoms": 0.06}, "homo_lumo_gap_eV": {"r²SCAN+rVV10": 3.3, "HSE06-D3(BJ)": 4.12}}, {"state": "the path's start", "is": "no minimum, but the point from which DFT's free relaxation began, as the potential's search placed it", "energy_eV": -0.22, "lengths_Å": {"Si83–Si5": 4.39, "Si83–Si2": 4.19}}, {"state": "the path's end", "is": "a minimum", "energy_eV": -2.43, "lengths_Å": {"Si83–Si5": 2.33, "Si83–Si2": 2.33}, "stiff_vibrations_per_cm": [2190, 2190], "bonded_neighbours_Å": {"Si2": "Si83 2.33, Si14 2.35, Si4 2.35, Si5 2.36", "Si5": "Si83 2.33, Si17 2.34, Si3 2.35, Si2 2.36", "Si83": "Cl85 2.05, Cl84 2.05, Si5 2.33, Si2 2.33"}, "loewdin_charges_e": {"Si2": -0.06, "Si5": -0.05, "Si83": 0.71, "mean of all atoms": 0.04}, "gap_eV": {"r²SCAN+rVV10": 1.95, "HSE06-D3(BJ)": 2.38}, "dipole_e_Å": -0.2}]}, "structures": {"about": "Positions in Å of the reacting groups and the atoms that hold them, with the vacuum along +z. The slab is periodic in its plane, so two bonded atoms may be printed a cell apart. The minima and saddles are r²SCAN+rVV10's.", "the path's start": "Si2 3.76 1.17 15.22; Si3 7.64 1.34 14.83; Si4 1.95 2.68 14.88; Si5 5.56 2.35 14.47; Si14 3.90 0.06 13.07; Si17 5.74 4.12 12.97; Si83 5.22 2.72 18.83; Cl84 6.75 1.48 19.51; Cl85 3.86 2.57 20.40", "the path's end": "Si2 3.82 1.39 14.84; Si3 7.70 1.33 14.82; Si4 1.91 2.74 14.82; Si5 5.79 2.69 14.83; Si14 3.82 -0.08 13.00; Si17 5.79 4.15 13.00; Si83 4.81 2.05 16.85; Cl84 5.87 0.81 18.10; Cl85 3.75 3.30 18.09"}, "run_times": ["relaxations with the learned potential PET-MAD and D3(BJ) (82 atoms): 29 s on 8 vCPUs (AMD EPYC).", "search for the step's paths with the learned potential PET-MAD and D3(BJ) (85 atoms): 380 s on 16 vCPUs (AMD EPYC).", "r²SCAN+rVV10 relaxation in our DFT code, with the learned potential PET-MAD choosing the steps, 2 runs (82 to 85 atoms): 39 to 124 s each on 16 vCPUs (AMD EPYC).", "r²SCAN+rVV10 single point in our DFT code, with a search for lower electronic states, 4 runs (82 to 85 atoms): 67 to 140 s each on 16 vCPUs (AMD EPYC, Intel Xeon).", "r²SCAN+rVV10 relaxation of a molecule in our DFT code, with the learned potential PET-MAD choosing the steps (3 atoms): 15 s on 8 vCPUs (AMD EPYC).", "r²SCAN+rVV10 single point of a molecule in our DFT code, with a search for lower electronic states (3 atoms): 24 s on 8 vCPUs (AMD EPYC).", "r²SCAN+rVV10 search for saddles and their ends in our DFT code, with the learned potential PET-MAD choosing the steps (85 atoms): 145 s on 16 vCPUs (AMD EPYC).", "rev-vdW-DF2 single point of a molecule in our DFT code, with a search for lower electronic states (3 atoms): 11 s on 8 vCPUs (AMD EPYC).", "RPBE single point of a molecule in our DFT code, with a search for lower electronic states (3 atoms): 6 s on 8 vCPUs (AMD EPYC).", "HSE06-D3(BJ) single point of a molecule in our DFT code, with a search for lower electronic states (3 atoms): 16 s on 8 vCPUs (AMD EPYC).", "rev-vdW-DF2 single point in our DFT code, with a search for lower electronic states, 2 runs (82 to 85 atoms): 45 to 51 s each on 16 vCPUs (AMD EPYC).", "RPBE single point in our DFT code, with a search for lower electronic states, 2 runs (82 to 85 atoms): 38 to 87 s each on 16 vCPUs (AMD EPYC, Intel Xeon).", "HSE06-D3(BJ) single point in our DFT code, with a search for lower electronic states (82 atoms): 13 s on one H200.", "HSE06-D3(BJ) single point in our DFT code, with a search for lower electronic states (85 atoms): 227 s on 16 vCPUs (AMD EPYC).", "r²SCAN+rVV10 force constants by finite differences in our DFT code, 2 runs (82 to 85 atoms): 237 to 413 s each on 16 vCPUs (AMD EPYC).", "r²SCAN+rVV10 force constants by finite differences in our DFT code (3 atoms): 42 s on 8 vCPUs (AMD EPYC).", "single points of a molecule or a capped cluster in HSE06-D3(BJ), ωB97M-V, r²SCAN+rVV10, in a triple-zeta basis, in our DFT code, 3 runs (3 to 21 atoms): 6 to 104 s each on 8 vCPUs (AMD EPYC, Intel Xeon).", "CCSD(T) of a molecule or a capped cluster in a triple-zeta basis, with MP2 in a quadruple-zeta one, in our DFT code (18 atoms): 57 s on 16 vCPUs (AMD EPYC).", "CCSD(T) of a molecule or a capped cluster in a triple-zeta basis, with MP2 in a quadruple-zeta one, in our DFT code (3 atoms): 19 s on 8 vCPUs (Intel Xeon).", "CCSD(T) of a molecule or a capped cluster in a triple-zeta basis, with MP2 in a quadruple-zeta one, in our DFT code (21 atoms): 78 s on 32 vCPUs (AMD EPYC)."]}